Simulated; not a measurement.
{"fragment": "Ti(C2H4)F3", "formula": "TiC2H4F3", "face": "γ-TiAl(110)", "about": "Part of a network of reactions for the thermal atomic layer deposition of TiAl on itself. The slab was cut from the crystal at rev-vdW-DF2's lattice (a = 2.808, c = 4.064 Å), and is 8.4 Å thick, with its lowest 57% of atoms held and Al outermost. Its indices are those of the usual four-atom cell, whose a is √2 times that one. In rev-vdW-DF2 it had the lowest surface energy, by only 1 to 3%, of 8 endings of 5 low-index faces that aren't polar, each in its smallest cell, at chemical potentials midway between those of the film's equilibria with its two neighbouring solids. In rev-vdW-DF2's tests of this slab with Cl, CO and an adatom, a finer k-mesh than the energies' moved an energy of adsorption by up to 0.02 eV (1.3%), a wider cell (where the site was the same) by 0.02 eV (1.4%), and more held layers by 0.09 eV (6.0%), where the percentages are of those energies' mean size. The film is taken to be this form of the crystal, though it may grow in another, or be amorphous. The clean slab has no moment in rev-vdW-DF2, but r²SCAN+rVV10 has a magnetic state that is 5 meV an atom lower, which isn't used.", "method": "Plane-wave PAW DFT. rev-vdW-DF2 made the structures and vibrations, from starts that learned potentials proposed, and r²SCAN+rVV10, optB88-vdW and RPBE are single points on those structures. optB88-vdW is close kin to rev-vdW-DF2, so their agreement shows little, and RPBE has no dispersion, so it binds large fragments too weakly. A star marks what is adsorbed. Each fragment is alone in its cell on a clean face, where a film that grows is crowded and rough. Energies are electronic, with no zero-point energy unless they say so. The slab is Al48Ti36, with its lowest 48 atoms held, in a cell of 1.37 nm² by 25 Å, with a dipole correction. Its k-mesh is 2×2 shifted for structures and 3×3 for energies, which are extrapolated from a Gaussian smearing of 0.2 eV. Each energy had a search for lower electronic states. rev-vdW-DF2's also tested for a magnet, and the other methods have spin only where it found one. Free molecules and solids were relaxed in rev-vdW-DF2 too, in cells and meshes of their own, and each method has one cutoff for them and the slab. Atoms count as bonded within 1.22 times the sum of their covalent radii plus 0.1 Å, and hollows of different stacking aren't told apart. Wavenumbers are with the slab held still, so by the reduced mass the stretch of a bond to one of its atoms is too low, by up to about half where that atom is much the lighter.", "search": "The learned potential PET-MAD relaxed 112 starts, which were made by docking it at random sites. It then tried 96 changes to the lowest. Another learned potential relaxed 144 more starts. DFT relaxed 5 of the proposed structures.", "known_errors": ["Against 9 binding energies of H, O and small molecules on Ru, Rh and Ir, derived from measurements, the mean absolute error was 0.33 eV (29% of the mean size) in rev-vdW-DF2, 0.49 (43%) in r²SCAN+rVV10, 0.33 (29%) in optB88-vdW and 0.29 (25%) in RPBE. In rev-vdW-DF2, all of them were too strong. RPBE's error is mostly that of NH₃ and two alkanes, which it binds too weakly or not at all. In rev-vdW-DF2, 7 differences between them of over 0.2 eV (0.61 on average) were 25% off, and 100% had the right sign. So rev-vdW-DF2 missed our pass mark (0.2 eV and 25%, with differences under 50% off and 85% right in sign). Trends between faces are barely tested. No measured case had a halogen, a precursor or a large ligand, or was on Mo or a compound.", "In all 26 whole reactions that were checked against tabulated enthalpies (of metal halides, carbonyls and RuO₄), all four methods put the way from the gaseous precursor to the film too far uphill, by a mean 1.6 to 1.9 eV a molecule (47% to 57% of the mean size). Their spread doesn't show this error, and how it's shared among the steps is unknown.", "A random 75 early fragments were searched again, about three times as hard and from another seed. In rev-vdW-DF2 that found a state over 0.1 eV lower (3% of a mean formation energy) in 6 of them, by at most 0.8 eV. The larger ones among them had had about 50 to 65 starts on PET-MAD, where later ones have 112."], "first_starts_that_became_something_else_on_PET-MAD": {"Ti(C2H4)F2* + F*": 5, "Ti(CH2CH)F3* + H*": 1}, "formation_energy_eV": {"reaction": "Ti(solid) + 2 CH4(g) + 3 HF(g) → Ti(C2H4)F3* + 3.5 H2(g)", "rev-vdW-DF2": -4.53, "r²SCAN+rVV10": -4.87, "optB88-vdW": -4.91, "RPBE": -3.09, "range": "1.82 eV, 42% of their mean size (0.38 eV without RPBE)", "signs": "agree"}, "in_rev-vdW-DF2": {"bonded": "Ti to 4 Al and 1 Ti; C to 1 Al (×2); F to 1 Al (×3)", "bonds_to_the_slab_Å": {"Ti1–Ti(s)": [2.66], "Ti1–Al(s)": [2.71, 2.82, 2.83, 2.87], "C2–Al(s)": [2.13], "C5–Al(s)": [2.07], "F8–Al(s)": [1.87], "F9–Al(s)": [1.87], "F10–Al(s)": [1.85]}, "own_bonds_Å": {"Ti1–C2": 2.34, "C2–C5": 1.54, "Ti1–F8": 2.0, "Ti1–F9": 2.0, "Ti1–F10": 2.05}, "bader_charge_e": -2.62, "bader_charges_e": {"Ti1": 1.23, "C2": -0.66, "C5": -0.62, "F8": -0.85, "F9": -0.85, "F10": -0.86}, "work_function_eV": {"clean": 4.29, "with_it": 4.37}, "d_band_centre_of_the_bonded_atoms_when_clean_eV": 1.13, "largest_move_of_a_slab_atom_Å": 0.18, "poses_and_their_eV_above_it_on_the_structures_mesh": [["Ti to 4 Al and 1 Ti; C to 1 Al (×2); F to 1 Al (×3)", 0.0], ["Ti to 4 Al and 1 Ti; C to 1 Al; C to 2 Al; F to 1 Al (×3)", 0.07], ["Ti to 4 Al and 1 Ti; C to 1 Al; F to 1 Al (×3)", 0.07], ["Ti to 4 Al and 1 Ti; C to 1 Al (×2); F to 1 Al (×3)", 0.38]], "structure_Å": "Ti1 0.00 0.00 1.38; C2 1.56 -1.60 2.07; H3 0.91 -1.24 2.91; H4 2.57 -1.28 2.39; C5 1.48 -3.13 1.95; H6 0.44 -3.46 2.08; H7 2.10 -3.62 2.72; F8 1.42 1.31 1.88; F9 -1.47 -1.28 1.84; F10 -1.44 1.37 1.89; Ti(s) -0.11 0.13 -1.28; Al(s) 1.99 -1.23 0.02; Al(s) -2.15 -1.32 0.10; Al(s) 1.98 1.57 0.11; Al(s) -2.08 1.57 0.17; Al(s) 2.01 -4.05 0.17"}, "run_times": ["a search for a fragment's poses with the learned potential PET-MAD (94 atoms): 1,428 s on 16 vCPUs (Intel Xeon).", "relaxations with a learned potential, and not DFT (94 atoms): 31 s on one shared H100.", "rev-vdW-DF2 relaxation of a slab, 6 runs (84 to 94 atoms): 24 to 340 s each on 16 vCPUs (AMD EPYC, Intel Xeon).", "rev-vdW-DF2 single point on a slab, with a search for lower electronic states, 4 runs (84 to 94 atoms): 22 to 460 s each on 16 vCPUs (AMD EPYC, Intel Xeon).", "r²SCAN+rVV10 single point on a slab, with a search for lower electronic states, 2 runs (84 to 94 atoms): 85 to 295 s each on 16 vCPUs (AMD EPYC, Intel Xeon).", "optB88-vdW single point on a slab, with a search for lower electronic states, 2 runs (84 to 94 atoms): 35 to 57 s each on 16 vCPUs (AMD EPYC).", "RPBE single point on a slab, with a search for lower electronic states, 2 runs (84 to 94 atoms): 26 to 62 s each on 16 vCPUs (AMD EPYC, Intel Xeon).", "rev-vdW-DF2 force constants of an adsorbate by finite differences in the DFT code, 2 runs (94 atoms): 590 to 957 s each on 16 vCPUs (Intel Xeon)."]}